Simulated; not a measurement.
{"formula": "Ca2BiGaO6", "space_group": "P2_1/c", "property": "doping limits", "method": {"name": "r²SCAN supercells of the charged native defects, at one k-point, corrected for their size, and set against HSE06's band edges", "program": "VASP 6.6.1, with our DFT code for the band edges and the permittivity, and pydefect 0.10.1 for the correction", "known_error": "Where two crystals' limits differed by 0.75 eV or more, the one with the lower value had reached the higher measured carrier density in 26 of 26 p-type pairs, mostly against three oxides, and 36 of 47 n-type ones, and in wide gaps the limits can be too hopeful by 0.7 eV or more."}, "notes": ["The limits are from vacancies of Ca, Bi, Ga and O; interstitial Ca, Bi, Ga and O; the antisites O on Ca, O on Ga, O on Bi, Ca on O, Ga on O, Ga on Ca, Bi on O, Bi on Ca, Bi on Ga, Ca on Ga, Ca on Bi and Ga on Bi. Net charges are in brackets, with any spin. With its electrons paired, each is taken at its usual charges, or, if it has none, at growing charges of both signs, up to one that is too great for it, and beyond 4 only as far as its ions' full charges lead. Unpaired electrons are tried where one of those states has a level for them. A listed state needn't be the defect's stable one anywhere in the gap, and at a high charge may include carriers that the host traps beside it. The supercell has 80 atoms, and its images lie 11.0 Å apart. There, at one mean-value k-point, away from Γ, VASP relaxed 203 defect structures with PBEsol, and then, with r²SCAN, each defect's best at each charge that it held. A relaxation stops, often at its first step in the second functional, once it is predicted to gain under 4 meV more in the first or 8 meV in the second, and that gain is counted. One that runs out of steps may have up to 50 meV left. The size correction (after Kumagai and Oba) uses a static permittivity of 17 to 24 by axis.", "A limit is the Fermi level at which the first of these native defects costs nothing, and says nothing of whether a dopant dissolves or is shallow.", "The remaining notes are on the crystal's structure and ground state.", "The gap in r²SCAN is typically 20 to 30% too narrow, by our tests."], "caution": "Some of these results are doubtful; see the notes after them.", "structure": {"cell": {"a": 5.487, "b": 5.65, "c": 9.539, "beta": 124.71}, "sites": [["Ca", "4e", 0.2663, 0.0554, 0.7512], ["Bi", "2a", 0, 0, 0], ["Ga", "2d", 0.5, 0, 0.5], ["O", "4e", 0.1553, 0.0369, 0.2575], ["O", "4e", 0.2585, 0.6955, 0.0529], ["O", "4e", 0.3626, 0.2083, 0.0536]], "relaxed_in": "r²SCAN", "starting_structure": "a calculated one from the Alexandria database"}, "values": {"host_band_gap_eV": 2.75, "p_type_limit_above_valence_band_eV": 1.66, "n_type_limit_below_conduction_band_eV": 0.06, "growth_for_these_limits": "the one that needs the least gas"}, "ground_state": {"method": "r²SCAN", "program": "our DFT code", "energy_above_hull_meV_per_atom": 8, "magnetic_order": "none"}, "notes_on_the_results": {"notes": ["Aligned by the mean electrostatic potential, HSE06's valence-band top lies 0.78 eV below r²SCAN's, and its conduction-band bottom 0.08 eV above r²SCAN's, whose gap is 1.89 eV with the supercell's settings. These values leave out spin–orbit coupling, which widens the ground state's gap by 0.02 eV. The chemical potentials are bounded by the crystal's competing phases, calculated in our DFT code with r²SCAN at 0 K, and by O₂ at 1000 K and 1 bar, with free energies from CODATA and the NIST-JANAF tables. Any lower form of its own formula is ignored. These energies put the crystal 8 meV per atom above its competing phases of other formulas, which is within the functional's error, so it is taken as level with them, which narrows the chemical potentials' range or fixes them.", "p-type limit: 1.66 eV, counted from the valence-band top into the gap. With the Fermi level there, Bi on Ca (+) costs nothing. This is with chemical potentials, counted from the elements at 0 K, of −6.48 eV for Ca, −2.96 eV for Bi, −4.91 eV for Ga and −0.23 eV for O, in equilibrium with solid Ca₄Bi₂O₉ (structure by analogy), solid Ca₂Bi₂O₇ (structure by analogy), solid CaGa₂O₄ from the Materials Project and solid Bi₂Ga₄O₉ from the Materials Project. By these energies the crystal can't form from O₂ at 1000 K and 1 bar (−1.10 eV for O), so the growth that needs the least of that gas is taken, whether or not it is the best. For p-type doping it is usually the worst. The limit depends on how stable solid Ca₄Bi₂O₉ and solid Ca₂Bi₂O₇ really are, for which only a predicted structure was used.", "In that growth, with the Fermi level at the valence-band top, the formation energies, in the order in which the donors would pin it, are −1.66 eV for Bi on Ca (+), −3.31 eV for Bi on Ga (2+), −2.86 eV for Bi on Ca (2+, spin 1/2), −3.91 eV for Bi on Ca (3+), −1.84 eV for the O vacancy (2+), −0.88 eV for Bi on Ga (+, spin 1/2), −1.52 eV for interstitial Ga (3+), −2.05 eV for Ga on O (5+), −2.01 eV for Bi on O (5+), −0.32 eV for Ga on Ca (+), −0.89 eV for Ga on O (4+, spin 1/2), −0.52 eV for interstitial Bi (5+), −0.18 eV for Bi on O (4+, spin 1/2), 0.01 eV for the O vacancy (+, spin 1/2), 0.14 eV for Ca on O (4+), 0.20 eV for Ga on O (3+), 0.38 eV for interstitial Bi (4+, spin 1/2), 1.09 eV for interstitial Ca (3+, spin 1/2), 1.09 eV for interstitial Bi (3+), 1.66 eV for O on Ga (4+, spin 3/2), 1.32 eV for Bi on O (3+), 0.96 eV for interstitial Ga (2+, spin 1/2), 1.66 eV for O on Bi (3+, spin 1), 1.96 eV for Ca on O (3+, spin 1/2), 1.51 eV for interstitial Ca (2+), 2.26 eV for O on Ga (3+, spin 2), 1.67 eV for O on Ca (2+, spin 1), 2.88 eV for Ga on O (2+, spin 1/2), 3.00 eV for O on Bi (2+, spin 1/2), 3.06 eV for O on Ga (2+, spin 1/2), 3.54 eV for Ca on O (2+), 4.33 eV for Bi on O (2+, spin 1/2), 2.41 eV for O on Ca (+, spin 1/2), 2.98 eV for interstitial Ga (+), 4.04 eV for O on Ga (+, spin 1), 4.63 eV for O on Bi (+, spin 1), 4.69 eV for Ga on O (+) and 6.45 eV for Bi on O (+). For Bi on O (7+) there is only a rough estimate from PBEsol, by which it would pin the Fermi level later. Bi on Ca (+) has 8 O at 2.32 to 2.70 Å, where Ca had 8 O at 2.33 to 2.80 Å.", "n-type limit: 0.06 eV, counted from the conduction-band bottom into the gap. With the Fermi level there, Ga on Bi (2−) costs nothing. The mean of this limit and that from DD-RSH-CAM's edge is too near zero to tell whether n-type doping is hindered. This is in the same growth. The limit depends on how stable solid Ca₄Bi₂O₉ and solid Ca₂Bi₂O₇ really are, for which only a predicted structure was used.", "In that growth, with the Fermi level at the conduction-band bottom, the formation energies, in the order in which the acceptors would pin it, are −0.12 eV for Ga on Bi (2−), 0.98 eV for Ca on Bi (3−), 0.80 eV for the Ca vacancy (2−), 1.47 eV for the Ga vacancy (3−), 3.02 eV for the Bi vacancy (5−), 0.64 eV for Ca on Ga (−), 3.45 eV for the Bi vacancy (4−, spin 1/2), 4.47 eV for O on Bi (5−), 1.93 eV for Ca on Bi (2−, spin 1/2), 3.94 eV for O on Ca (4−), 3.96 eV for O on Bi (4−, spin 1/2), 5.50 eV for O on Ga (5−), 1.14 eV for Ga on Bi (−, spin 1/2), 4.63 eV for O on Ga (4−, spin 1/2), 3.52 eV for O on Ca (3−, spin 1/2), 3.83 eV for O on Ga (3−), 2.69 eV for O on Ca (2−), 2.73 eV for interstitial O (2−), 4.12 eV for O on Bi (3−), 3.57 eV for the Ga vacancy (2−, spin 1/2), 3.71 eV for O on Ga (2−, spin 1/2), 4.34 eV for O on Bi (2−, spin 1/2), 2.18 eV for the Ca vacancy (−, spin 1/2), 9.28 eV for Ca on O (4−), 2.37 eV for Ga on Ca (−), 2.43 eV for interstitial O (−, spin 1/2), 3.16 eV for O on Ca (−, spin 1/2), 3.93 eV for O on Ga (−), 8.48 eV for Ca on O (2−), 5.10 eV for O on Bi (−, spin 1), 7.72 eV for Ga on O (−) and 9.71 eV for Bi on O (−). Where a defect costs more at a greater charge, by these energies it never takes that charge with the Fermi level in the gap. Ga on Bi (2−) has 6 O at 2.03 Å, where Bi had 6 O at 2.10 Å.", "HSE06 often falls short in a gap this wide. DD-RSH-CAM, a hybrid whose exact exchange follows the crystal's screening in r²SCAN, puts the band edges 3.6 eV apart, by our DFT code and without spin–orbit coupling. In oxides that is often 0.5 eV or more too wide. With its edges in place of HSE06's, the same defects would give a p-type limit of 2.36 eV and an n-type limit of 0.23 eV. In our tests on four oxides and nitrides, published n-type limits lay within about 0.2 eV of DD-RSH-CAM's, and three p-type ones between the two hybrids'.", "O on Ca (4+), O on Ca (3+) and O on Bi (4+) are left out, since each doesn't hold that charge here, and takes electrons from the valence band or from distant atoms. O on Bi (7−), O on Bi (6−), Ca on O (−), Ca on O (3−), Ga on O (3−), Ga on O (2−), Ga on Bi (4−), Ga on Bi (3−), Bi on O (3−) and Bi on O (2−) are left out, since each doesn't hold that charge here, and gives electrons to the conduction band or to distant atoms. Whether a defect holds a charge was tested only in PBEsol or r²SCAN, so a state that is left out might be held with the Fermi level between r²SCAN's band edge and HSE06's. The n-type limit lies beyond r²SCAN's own band edge, so such a state could pin the Fermi level sooner. A hole or an electron in a wide orbital that is made of a band's own states is taken to move with that band's edge from r²SCAN to HSE06. The formation energies above include that change, which is 0.08 eV for Bi on Ga (+, spin 1/2), 0.78 eV for the Ga vacancy (2−, spin 1/2), 0.17 eV for O on Ca (4−), 0.08 eV for O on Ca (3−, spin 1/2), 0.17 eV for O on Ga (5−), 0.08 eV for O on Ga (4−, spin 1/2), 0.17 eV for Ga on O (−) and 0.17 eV for Bi on O (−)."]}, "run_times": {"this_property": ["Our DFT code, r²SCAN single point (20 atoms, 36 k-points): 17 s on 4 vCPUs (Intel Xeon).", "Our DFT code, HSE06 single point with band energies (20 atoms, 40 k-points, bands at 3 k-points): 2.1 min on 16 vCPUs (Intel Xeon).", "Our DFT code, r²SCAN single point with band energies (20 atoms, 72 k-points, bands at 4 k-points): 31 s on 4 vCPUs (Intel Xeon).", "Our DFT code, r²SCAN DFPT Γ-point phonons, permittivity and Born charges with their ground state (20 atoms, 75 k-points, further k-points of its own for the field's response): 2.8 min on 16 vCPUs (Intel Xeon).", "pydefect, finite-size charge corrections, 282 runs: 1 to 4 s each on 4 vCPUs, summing to 11 min.", "Our DFT code, r²SCAN DFPT permittivity and Born charges with their ground state (20 atoms, 75 k-points, further k-points of its own for the field's response): 60 s on 16 vCPUs (Intel Xeon).", "Our DFT code, RPA@r²SCAN dielectric matrix at one q-point with its ground state (20 atoms, 2 k-points, 1,014 empty bands, 150 eV screening cutoff): 28 s on 16 vCPUs (Intel Xeon).", "Our DFT code, DD-RSH-CAM single point (20 atoms, 40 k-points): 1.8 min on 16 vCPUs (Intel Xeon).", "Our DFT code, DD-RSH-CAM's screened stand-in single point with band energies (20 atoms, 40 k-points, bands at 3 k-points): 2.9 min on 16 vCPUs (Intel Xeon).", "Its runs, timed or not, include those on the perfect crystal, and any on an element, but not those behind its hull of competing phases."]}}